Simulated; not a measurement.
{"material": "amorphous Si₆₁Sr₂₀Al₁₉ oxide", "nominal_atomic_percent": {"Al": 7.02, "O": 63.03, "Si": 22.55, "Sr": 7.39}, "how_its_cells_were_made": "The learned potential PET-MAD-S 1.6 cooled 6 melts of about 101 atoms (starting temperature 3800 to 4500 K) at 84 to 98 K/ps, with its pressure corrected to DFT's, to 45% of their starting temperature, and then to 300 K in a few ps. VASP, in r²SCAN+rVV10 without spin, then relaxed each glass's atoms and volume at 0 K. Springs kept the hot anions from pairing. So fast a quench leaves more disorder than a real glass has, and the composition may really crystallise or unmix.", "cell": "Number 2 of 6. One cell's values scatter about the glass's.", "atoms_in_the_cell": {"Al": 6, "O": 63, "Si": 23, "Sr": 8}, "structure": {"method": "A learned potential's quench, last relaxed in r²SCAN+rVV10 by our DFT code.", "cubic_cell_side_angstrom": 11.291, "positions_angstrom": {"Al": [[3.61, 1.2, 7.3], [4.15, 3.19, 9.03], [10.41, 11.07, 2.47], [5.55, 5.98, 0.79], [1.07, 9.73, 0.27], [3.42, 4.01, 5.97]], "O": [[9.32, 6.73, 3.01], [6.82, 7.74, 5.89], [5.25, 4.78, 8.92], [9.09, 8.81, 5.36], [10.86, 9.41, 10.73], [0.87, 10.62, 1.88], [3.08, 1.6, 0.23], [5.46, 5.62, 2.51], [4.7, 8.38, 3.82], [8.16, 9.21, 10.77], [10.73, 6.7, 0.03], [7.5, 0.9, 2.62], [5.09, 10.98, 4.43], [6.46, 4.67, 0.08], [2.66, 8.04, 7.32], [0.0, 8.42, 4.12], [6.89, 1.52, 5.1], [1.72, 8.11, 0.47], [10.41, 3.38, 9.46], [8.25, 8.85, 7.91], [0.56, 6.34, 7.42], [6.34, 3.25, 3.2], [1.69, 5.45, 0.36], [0.2, 1.34, 6.01], [3.35, 10.19, 2.55], [4.03, 2.95, 7.25], [8.31, 1.42, 9.27], [5.18, 0.5, 6.94], [1.65, 10.9, 4.42], [4.59, 10.81, 10.22], [11.17, 6.01, 4.89], [2.05, 10.71, 10.52], [10.48, 3.99, 1.73], [4.1, 6.26, 11.18], [9.37, 5.97, 7.02], [11.11, 3.94, 6.45], [10.5, 1.45, 2.07], [2.52, 1.38, 2.69], [0.7, 6.67, 2.47], [3.97, 3.48, 2.07], [10.18, 10.86, 4.14], [7.74, 4.02, 9.11], [9.5, 9.77, 1.73], [0.1, 3.04, 3.98], [5.57, 2.55, 9.93], [6.0, 10.03, 2.15], [7.13, 10.39, 6.13], [5.99, 8.28, 9.61], [4.42, 4.39, 4.6], [2.91, 3.93, 10.06], [5.04, 1.11, 1.83], [2.41, 6.36, 9.25], [9.53, 0.18, 11.15], [3.25, 1.44, 9.03], [0.13, 9.98, 6.24], [6.68, 7.34, 0.77], [2.14, 2.97, 5.52], [8.56, 2.72, 11.26], [6.98, 0.39, 0.16], [2.39, 0.1, 6.83], [2.93, 5.56, 6.6], [8.12, 6.7, 9.97], [8.84, 2.85, 3.67]], "Si": [[2.09, 11.13, 2.9], [1.08, 11.28, 5.93], [5.02, 4.19, 3.14], [10.79, 6.9, 3.58], [8.3, 1.16, 10.92], [2.87, 5.45, 10.53], [7.2, 7.86, 10.58], [0.81, 6.78, 0.83], [2.18, 6.56, 7.63], [3.68, 1.94, 1.69], [10.47, 9.54, 4.98], [4.78, 9.85, 3.27], [7.41, 2.15, 3.69], [6.07, 0.2, 5.63], [10.77, 5.53, 6.43], [7.81, 8.9, 6.38], [3.31, 0.45, 10.33], [6.38, 0.25, 1.66], [8.91, 2.99, 9.57], [0.56, 2.85, 5.5], [6.28, 4.0, 9.91], [9.48, 9.86, 0.14], [10.28, 2.87, 2.84]], "Sr": [[3.64, 8.55, 9.78], [6.63, 10.64, 8.87], [0.63, 3.08, 11.28], [8.86, 5.45, 0.84], [2.61, 7.75, 4.85], [10.16, 7.55, 8.98], [7.07, 7.55, 3.47], [7.07, 6.22, 7.77]]}}, "density": {"method": "The volume that VASP's r²SCAN+rVV10 gave after the learned potential's quench.", "known_error": "It was 4% from the measured density (root mean square) in 45 oxide glasses and dense films.", "g_per_cm3": 2.9}, "thermal_conductivity": {"method": "Calculated by the harmonic theory of Allen and Feldman, in r²SCAN+rVV10 without spin, by our plane-wave PAW DFT code. That relaxed the cell's atoms again at its volume, to 0.003 eV/Å, and found its force constants by perturbation theory, at 500 eV and Γ. They were interpolated to 4×4×4 wavevectors, with the long-ranged forces of the Born charges. A mode's diffusivity sums its couplings to the others by the heat flux, and we gave that sum's delta function a Gaussian's standard deviation of 1.4 meV, which is four spacings of the lower half of the modes. The modes have Bose–Einstein statistics, and the structure is frozen at every temperature. Anharmonicity, the long free paths of sound waves, any electrons' heat and a film's interfaces are left out.", "known_error": "It usually reads low, and it failed its check on films. For about 55 bulk oxide glasses at room temperature, it gave a median 0.8 of the measured value, and 0.65 to 1.1 for eight in ten. About a quarter of those were measured as diffusivities, which we multiplied by our own heat capacities. For 19 oxide and nitride films the median was 0.8 too, but that range was 0.5 to 1.6, and it predicted the changes between one laboratory's films no better than assuming none. In–Zn and In–Ga–Zn oxides read 0.45 to 0.75, and no oxide of Hf or Zr could be checked. Other temperatures are nearly unchecked, and the cold values can be much lower still, as Si₃N₄'s was at 100 K.", "at_300_k_w_per_m_k": 0.739, "along_x_y_and_z_at_300_k_w_per_m_k": [0.803, 0.677, 0.736], "by_temperature_w_per_m_k": {"100 K": 0.388, "150 K": 0.526, "200 K": 0.62, "250 K": 0.688, "300 K": 0.739, "400 K": 0.808, "500 K": 0.851, "600 K": 0.88}}, "dielectric_response": {"method": "Perturbation theory in r²SCAN+rVV10 by our DFT code, on a shifted 2×2×2 mesh, with the ions' part from the harmonic modes at Γ. One soft mode can dominate that part in a cell.", "known_error": "These weren't themselves checked against measurements. In 356 oxide cells both constants were a median 2% above those of a method in VASP, whose static constant erred by about 25% against measured oxides. That one was 1.6 to 1.8 times too high for five of nine films with much La or Zr, and only 0.4 to 0.6 of the four highest measured constants, those of Nb₂O₅, SrTa₂O₆, LaLuO₃ and a bismuth borate.", "electronic_dielectric_constant": 2.42, "static_dielectric_constant": 7.49, "mean_born_charges_e": {"Al": 2.66, "O": -1.69, "Si": 3.09, "Sr": 2.42}}, "run_times": ["r²SCAN+rVV10 relaxation, perturbation theory with a field and Allen–Feldman sums in our DFT code (100 atoms): 431 s on 16 vCPUs (AMD EPYC)."]}